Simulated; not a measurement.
{"formula": "Ca2YPt", "space_group": "Amm2", "property": "plasma frequency and Fermi velocity", "method": {"name": "r²SCAN", "program": "The DFT code and BoltzTraP2 26.3.1", "known_error": "In our tests on 28 metals, its plasma frequencies missed the measured ones by 13% in the median and were mostly too high, most of all in the magnets Fe and FeSn, at 1.7 and 2.6 times the measured."}, "notes": ["BoltzTraP2 interpolated the bands from 264 irreducible k-points. The sums over the Fermi surface are at 300 K, without spin–orbit coupling. The plasma frequency is Drude's, unscreened. All electrons are taken to have one mean free path λ, which isn't calculated. Correlations that make electrons heavier are left out."], "structure": {"cell": {"a": 3.82, "b": 4.112, "c": 16.438}, "sites": [["Ca", "2a", 0, 0, 0], ["Ca", "2b", 0.5, 0, 0.3275], ["Y", "2a", 0, 0, 0.6787], ["Pt", "2b", 0.5, 0, 0.145]], "relaxed_in": "r²SCAN", "starting_structure": "a calculated one from the Alexandria database"}, "values": {"plasma_frequency_eV": 3.12, "rms_fermi_velocity_1e5_m_per_s": 4.39, "resistivity_times_mean_free_path_1e-16_ohm_m2": 23.5, "lowest_plasma_frequency_eV": 2.3, "highest_plasma_frequency_eV": 3.59, "resistivity_times_mean_free_path_along_best_axis_1e-16_ohm_m2": 19.0, "resistivity_times_mean_free_path_along_worst_axis_1e-16_ohm_m2": 35.8}, "ground_state": {"method": "r²SCAN", "program": "dft", "energy_above_hull_meV_per_atom": 75, "magnetic_order": "none"}, "notes_on_the_results": {"notes": ["The plasma frequency is 3.59 eV along a, 3.32 along b and 2.30 along c, with a root mean square of 3.12. On their own k-mesh, these sums have 0.63 states per eV and atom at the Fermi level.", "The resistivity times λ is 19.0 × 10⁻¹⁶ Ω m² along a, 21.2 along b and 35.8 along c, with a harmonic mean of 23.5."]}, "run_times": {"this_property": ["r²SCAN single point with band energies, 3 runs (4 atoms, 320 k-points): from 28 s (bands at 112 k-points) to 37 s (bands at 320 k-points) on 4 vCPUs (Intel Xeon), summing to 97 s.", "BoltzTraP2, band interpolation and Boltzmann transport, 2 runs (4 atoms, 4 bands): 4 s (112 irreducible k-points) and 5 s (264 irreducible k-points) on 4 vCPUs (Intel Xeon).", "Together these used 7.1 vCPU-minutes."]}}